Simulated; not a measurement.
{"conductor": "RuAl (CsCl type)", "boundary": "Σ7 (321)[-111] symmetric tilt boundary", "disorientation_deg": 38.2, "guest": "Si in place of Ru", "series": ["The resistance that guests add to the Σ7 (321)[-111] symmetric tilt boundary of RuAl (CsCl type)", "The resistance that Si adds to conductors' grain boundaries"], "method": "Landauer transmission at zero bias between two semi-infinite perfect crystals, from plane-wave PAW DFT in our DFT code, in r²SCAN, PBEsol and LAK (the meta-GGA of Lebeda, Aschebrock and Kümmel), all on one structure. The junction's potential comes from a slab of 122 atoms, with about 15 Å or more of each crystal, k-points that span 38 Å or more, a Gaussian smearing of 0.1 eV and no search for lower electronic states. Each crystal's potential comes from a bulk run of its own. The plane waves fade out smoothly around 450 eV in r²SCAN, 360 eV in PBEsol and 570 eV in LAK. The conductance per area, G, is averaged over the electrons' energies at 300 K, with the atoms at rest, and is summed over 512 inequivalent k-points in r²SCAN, which the program refined. With G₁ and G₂ the perfect crystals' ballistic conductances, the specific resistance is 1/G − (1/G₁ + 1/G₂)/2, a formula that takes the arriving electrons' directions to be randomised. 1 fΩ m² is 10⁻¹⁵ Ω m². Those sizes and methods are of the cell with 3.0 guests per nm². The clean boundary has the same cutoffs, in its own repeat.", "structure_found_by": "The clean boundary is flat, ordered and at 0 K. 764 trials on interatomic potentials, ranked by the learned potential PET-MAD, proposed its forms, at the crystal's own composition. r²SCAN relaxed the best in a periodic bicrystal, whose boundaries are about 12 Å apart, and this is the lowest that ended soundly, or the simplest that ties with it. It was then set between two perfect crystals at r²SCAN's lattice, which were held at the offset of that bicrystal's grains, and r²SCAN relaxed the 19 Å between them again, in a slab with about 7 Å or more of each. At 1.0 guests per nm², a learned potential proposed the guest's sites, r²SCAN relaxed 7 of them, and the lowest sound one was taken. Each denser cell starts from that site in a smaller repeat, with no new search, so it needn't be the lowest form at its coverage, and whether it would form wasn't calculated. Every cell was relaxed as a bicrystal with guests at one of its two boundaries, whose grains could part and slide, and then between perfect crystals as the clean one was. The guests are an ordered array, and not a random one. The dilute guest had no moment over 0.1 μB, so no cell has spin.", "tests": "On 15 ordered grain boundaries in 11 conductors, 25 Å of each crystal in the slab changed the resistance by at most 0.5%. Relaxing a region about 10 Å thicker around each of those boundaries changed its resistance by at most 2%. As a second code, SIESTA with TBtrans repeated 200 of our smaller ordered boundaries in PBEsol, on the same structures and by the same formula. Of those, 95 had a guest, and 183 were drawn at random. It gave no result on 2 more. Our DFT code's whole resistance differed from SIESTA's by a median 1.3%, and by at most 20%. In seven null tests, in which the guest was the host's own atom in a shaken supercell, the resistance came within 1.5% of the clean boundary's, and our margin for a real change is twice that. Without the refined run, what the guests add in the main method moved by a median 0.2% of the clean boundary's resistance, and by at most 3%, in 51 cells of 19 cases. A null test at copper's coherent twin was then 3.6% off, so without that run the margin is 7% at a boundary that reflects under a tenth.", "lab_check": "We found no usable measurement of what a known amount of an impurity adds to a boundary's resistance. On elemental metals' clean boundaries this method missed its lab check, as in earlier studies, since real polycrystals resisted up to several times as much.", "the_dilute_site": {"about": "In r²SCAN, PBEsol and RPBE, on r²SCAN's structures, scaled to each method's lattice, at a fixed length and at 0 K. A negative energy favours the boundary over the guest's lowest such site in the bulk. That form was also relaxed in a larger cell, of 432 sites, and these energies count from there. In 20 tests, twice the area moved such an energy by about 0.04 eV on average (3 to 6% of the mean size), and by 0.2 eV at most. The lab check above isn't of these energies.", "sort": "in place of Ru", "distance_from_the_boundary's_plane_A": 0.08}, "by_coverage": [{"guests_per_nm2": 1.0, "guests'_spacing_along_their_rows_and_between_those_A": [9.4, 10.6], "doubts": ["Some of these results are doubtful; see the notes after them."], "results": {"r²SCAN": {"specific_resistance_fOhm_m2": 1.2, "conductance_per_fOhm_m2": 0.5174, "perfect_crystal's_ballistic_conductance_per_fOhm_m2": 1.37, "percent_of_channels_reflected": 62.2, "program's_estimate_of_the_k_sum's_error_in_the_conductance_percent": 0.9}, "PBEsol": {"specific_resistance_fOhm_m2": 1.14, "conductance_per_fOhm_m2": 0.5337, "perfect_crystal's_ballistic_conductance_per_fOhm_m2": 1.37, "percent_of_channels_reflected": 61.0, "program's_estimate_of_the_k_sum's_error_in_the_conductance_percent": 0.8}, "LAK": {"specific_resistance_fOhm_m2": 1.27, "conductance_per_fOhm_m2": 0.4988, "perfect_crystal's_ballistic_conductance_per_fOhm_m2": 1.36, "percent_of_channels_reflected": 63.4, "program's_estimate_of_the_k_sum's_error_in_the_conductance_percent": 0.8}}, "clean_boundary's_specific_resistance_fOhm_m2": {"r²SCAN": 1.12, "PBEsol": 1.07, "LAK": 1.18}, "added_resistance_fOhm_m2": {"r²SCAN": 0.08, "PBEsol": 0.07, "LAK": 0.09}, "added_as_percent_of_the_clean": {"r²SCAN": 7, "PBEsol": 7, "LAK": 8}, "agreement": "All 3 methods with a value have it raise the resistance, by 7% to 8%.", "in_r²SCAN": {"guest's_neighbours_within_1.25_times_its_shortest_bonds_A": {"Ru": [2.51, 2.63, 2.67, 2.73, 3.07], "Al": [2.52, 2.55, 2.6, 2.64, 2.69, 2.71, 2.73]}, "widening_over_the_clean_boundary_A": 0.01, "grains'_slide_from_the_start_A": 0.11, "largest_change_in_a_distance_under_3.5_A_from_the_start_A": 0.13, "guest's_Bader_charge_e": -0.88}, "notes_on_the_results": {"doubts": ["In r²SCAN and PBEsol and LAK this cell or the clean one lacks the second, refined self-consistent run, so their difference is less sure."]}}, {"guests_per_nm2": 3.0, "guests'_spacing_along_their_rows_and_between_those_A": [5.2, 6.5], "doubts": ["Some of these results are doubtful; see the notes after them."], "results": {"r²SCAN": {"specific_resistance_fOhm_m2": 1.78, "conductance_per_fOhm_m2": 0.399, "perfect_crystal's_ballistic_conductance_per_fOhm_m2": 1.37, "percent_of_channels_reflected": 70.8, "program's_estimate_of_the_k_sum's_error_in_the_conductance_percent": 0.8}, "PBEsol": {"specific_resistance_fOhm_m2": 1.7, "conductance_per_fOhm_m2": 0.4112, "perfect_crystal's_ballistic_conductance_per_fOhm_m2": 1.37, "percent_of_channels_reflected": 70.0, "program's_estimate_of_the_k_sum's_error_in_the_conductance_percent": 0.8}, "LAK": {"specific_resistance_fOhm_m2": 1.87, "conductance_per_fOhm_m2": 0.3839, "perfect_crystal's_ballistic_conductance_per_fOhm_m2": 1.36, "percent_of_channels_reflected": 71.9, "program's_estimate_of_the_k_sum's_error_in_the_conductance_percent": 0.8}}, "clean_boundary's_specific_resistance_fOhm_m2": {"r²SCAN": 1.12, "PBEsol": 1.07, "LAK": 1.18}, "added_resistance_fOhm_m2": {"r²SCAN": 0.66, "PBEsol": 0.63, "LAK": 0.69}, "added_as_percent_of_the_clean": {"r²SCAN": 59, "PBEsol": 59, "LAK": 59}, "agreement": "All 3 methods with a value have it raise the resistance, by 59%.", "in_r²SCAN": {"guest's_neighbours_within_1.25_times_its_shortest_bonds_A": {"Ru": [2.26, 2.3, 2.49, 2.61], "Al": [2.55, 2.64, 2.7, 2.83, 2.83]}, "widening_over_the_clean_boundary_A": -0.04, "grains'_slide_from_the_start_A": 1.91, "largest_change_in_a_distance_under_3.5_A_from_the_start_A": 1.72, "guest's_Bader_charge_e": 0.3}, "notes_on_the_results": {"doubts": ["From its start at the searched site the grains slid by 1.9 Å, and neighbours' distances changed by up to 1.7 Å. So the boundary has changed its form, and the added resistance includes that.", "In r²SCAN and PBEsol and LAK this cell or the clean one lacks the second, refined self-consistent run, so their difference is less sure."]}}], "the_boundary": {"about": "In r²SCAN, for the clean boundary in the periodic bicrystal. A bond joins unlike atoms within 3.23 Å. An atom is disturbed if its neighbours lie, as a root mean square, over a tenth of the shortest bond from their places in either grain.", "lattice_constants_A": [2.983, 2.983, 2.983], "energy_J_m2": 1.542, "excess_volume_A3_per_A2": 0.24, "repeat's_area_A2": 33.3, "the_boundary's_plane_is": "no mirror or glide plane", "disturbed_atoms_per_nm2": 36.0, "net_bonds_missing_per_nm2": 9.0, "shortest_distances_A": {"bicrystal": {"Al–Al": 2.7, "Al–Ru": 2.43, "Ru–Ru": 2.59}, "bulk": {"Al–Al": 2.98, "Al–Ru": 2.58, "Ru–Ru": 2.98}}}, "structure_at_3.0_guests_per_nm2": {"guest's_place_among_the_atoms_between_counted_from_0": 23, "repeat_in_the_plane_A": [[5.1668, 0.0, 0.0], [1.7223, 6.4441, 0.0]], "lower_crystal": {"fills_the_heights_below_A": 3.21, "vectors_A": [[-5.1668, 0.0, 0.0], [-1.7223, -6.4441, 0.0], [1.7223, 2.3015, 0.7972]], "atoms_A": [["Ru", 3.385, 6.131, 3.609], ["Al", 4.246, 6.591, 6.001]]}, "atoms_between_A": [["Al", 5.978, 6.131, 3.619], ["Ru", 3.395, 6.134, 3.615], ["Al", 0.801, 1.99, 4.414], ["Ru", 3.384, 1.982, 4.4], ["Al", 2.512, 4.288, 5.197], ["Ru", 5.097, 4.292, 5.195], ["Al", 2.534, 0.155, 6.03], ["Ru", 5.114, 0.151, 6.013], ["Al", 4.234, 2.437, 6.781], ["Ru", 1.656, 2.45, 6.808], ["Ru", 3.366, 4.746, 7.569], ["Al", 5.947, 4.757, 7.572], ["Al", 0.851, 0.619, 8.432], ["Ru", 3.406, 0.614, 8.461], ["Ru", 5.11, 2.892, 9.156], ["Al", 2.539, 2.884, 9.191], ["Al", 4.242, 5.208, 9.871], ["Ru", 1.663, 5.234, 9.972], ["Al", 4.309, 1.113, 10.853], ["Ru", 1.747, 0.865, 11.265], ["Al", 0.898, 3.273, 11.333], ["Ru", 3.479, 3.483, 11.571], ["Al", 1.966, 5.474, 12.384], ["Si", 4.501, 5.293, 12.556], ["Ru", 5.128, 2.315, 13.411], ["Al", 2.467, 2.349, 13.434], ["Ru", 3.763, 0.166, 14.102], ["Al", 1.159, 0.29, 14.381], ["Ru", 3.573, 4.342, 14.657], ["Al", 6.143, 4.282, 14.99], ["Ru", 1.923, 2.075, 15.808], ["Al", 4.487, 2.078, 15.874], ["Al", 4.456, 6.15, 16.542], ["Ru", 1.86, 6.16, 16.553], ["Al", 2.757, 3.916, 17.346], ["Ru", 5.316, 3.901, 17.368], ["Ru", 3.561, 1.58, 18.171], ["Al", 0.978, 1.567, 18.171], ["Al", 6.183, 5.735, 18.963], ["Ru", 3.596, 5.727, 18.956], ["Al", 4.443, 3.421, 19.755], ["Ru", 1.859, 3.422, 19.75], ["Al", 2.728, 1.121, 20.559], ["Ru", 5.314, 1.119, 20.568], ["Al", 2.737, 5.257, 21.345], ["Ru", 5.323, 5.26, 21.356]], "upper_crystal": {"fills_the_heights_above_A": 21.754, "vectors_A": [[5.1668, 0.0, 0.0], [1.7223, 6.4441, 0.0], [-1.7223, -2.3015, 0.7972]], "atoms_A": [["Ru", 1.875, 2.038, 15.774], ["Al", 1.013, 1.578, 18.166]]}}, "run_times": ["r²SCAN relaxation between two leads, in our DFT code (82 atoms): 14 s on one H200.", "r²SCAN relaxation of a bicrystal and its third vector, in our DFT code (180 atoms): 25 s on one H100.", "r²SCAN relaxation of a bicrystal and its third vector, in our DFT code (180 atoms): 147 s on 32 vCPUs (AMD EPYC).", "r²SCAN relaxation between two leads, in our DFT code (246 atoms): 25 s on one H100.", "r²SCAN transmission in our DFT code (366 atoms): 449 s on one H100.", "PBEsol transmission in our DFT code (366 atoms): 364 s on one H100.", "LAK transmission in our DFT code (366 atoms): 563 s on one H100.", "r²SCAN transmission in our DFT code, 2 runs (122 atoms): 850 to 1,322 s each on 32 vCPUs (AMD EPYC, Intel Xeon).", "PBEsol transmission in our DFT code, 2 runs (122 atoms): 525 to 1,183 s each on 32 vCPUs (AMD EPYC).", "LAK transmission in our DFT code, 2 runs (122 atoms): 1,078 to 1,176 s each on 32 vCPUs (AMD EPYC 9755, Intel Xeon).", "r²SCAN relaxation of a bicrystal and its third vector, in our DFT code, 2 runs (60 atoms): 143 to 253 s each on 16 vCPUs (AMD EPYC 9755).", "r²SCAN relaxation between two leads, in our DFT code (82 atoms): 101 s on 32 vCPUs (AMD EPYC 9755)."]}